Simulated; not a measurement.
{"formula": "CaSbO2I", "space_group": "Cmcm", "property": "Bader charges", "method": {"name": "r²SCAN, with Bader's analysis of the density", "program": "our DFT code", "known_error": "In our tests on over 100 crystals, our DFT code's and VASP's mean charges of an element differed by 0.01 e in the median, and by about 0.3 e at most, in perchlorates, where our DFT code's match a calculation with all the electrons."}, "notes": ["A Bader charge is not an oxidation state: in a salt it's usually smaller, and in an alloy it also counts how the atoms share the space.", "Our own script averages the atoms' charges, and gives any maximum of the density on a bond between two like atoms of a non-metal or metalloid to those atoms.", "The values leave out spin–orbit coupling.", "The remaining notes are on the crystal's structure and ground state.", "The gap in r²SCAN is typically 20 to 30% too narrow, by our tests."], "structure": {"cell": {"a": 5.665, "b": 13.254, "c": 5.489}, "sites": [["Ca", "4c", 0, 0.0901, 0.25], ["Sb", "4c", 0, 0.4282, 0.25], ["O", "8e", 0.271, 0, 0], ["I", "4c", 0, 0.759, 0.25]], "relaxed_in": "r²SCAN", "starting_structure": "a calculated one, made by putting other elements into a structure from the Materials Project or the Crystallography Open Database and relaxing it with the learned potential PET-OMat"}, "values": {"mean_charges_e": {"Ca": 1.61, "Sb": 1.87, "O": -1.36, "I": -0.75}, "mean_basin_volumes_Å3": {"Ca": 13.4, "Sb": 18.7, "O": 14.3, "I": 42.4}}, "ground_state": {"method": "r²SCAN", "program": "our DFT code", "energy_above_hull_meV_per_atom": 0, "magnetic_order": "none"}, "run_times": {"this_property": ["Our DFT code, r²SCAN single point with Bader charges (10 atoms, 200 k-points): 12 s on 4 vCPUs (AMD EPYC)."]}}